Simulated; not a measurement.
{"formula": "Y3Ni3Ge", "space_group": "C2/m", "property": "electric field gradients and quadrupole couplings", "method": {"name": "r²SCAN", "program": "our DFT code", "known_error": "In our tests on 74 crystals, 83 quadrupole couplings of various elements lay typically 10% from the measured ones, and within 25% four times in five, though small ones can be far off."}, "notes": ["The gradients are for atoms at rest. Vzz is the tensor's principal value of largest size. A coupling is the size of eQVzz/h, for the isotope's tabulated quadrupole moment Q (Stone, IAEA, INDC(NDS)-0833, 2021). A site's number counts its element's sites in the structure's order."], "caution": "Some of these results are doubtful; see the notes after them.", "values": {"sites": {"Y1": {"Vzz_1e21_V_per_m2": 5.29, "asymmetry": 0.16}, "Y2": {"Vzz_1e21_V_per_m2": -3.78, "asymmetry": 0.39}, "Y3": {"Vzz_1e21_V_per_m2": 3.02, "asymmetry": 0.15}, "Ni1": {"Vzz_1e21_V_per_m2": 3.78, "asymmetry": 0.14, "isotope": "61Ni", "quadrupole_coupling_size_MHz": 14.8, "highest_NQR_line_MHz": 7.42}, "Ni2": {"Vzz_1e21_V_per_m2": 2.66, "asymmetry": 0.65, "isotope": "61Ni", "quadrupole_coupling_size_MHz": 10.4, "highest_NQR_line_MHz": 5.57}, "Ni3": {"Vzz_1e21_V_per_m2": 3.01, "asymmetry": 0.92, "isotope": "61Ni", "quadrupole_coupling_size_MHz": 11.8, "highest_NQR_line_MHz": 6.67}, "Ge": {"Vzz_1e21_V_per_m2": 7.02, "asymmetry": 0.45, "Vzz_axis": "along c", "isotope": "73Ge", "quadrupole_coupling_size_MHz": 33.3, "highest_NQR_line_MHz": 5.45}}}, "structure": {"cell": {"a": 10.221, "b": 4.034, "c": 13.919, "beta": 110.15}, "sites": [["Y", "4i", 0.0306, 0, 0.3872], ["Y", "4i", 0.1065, 0, 0.9237], ["Y", "4i", 0.2471, 0, 0.228], ["Ni", "4i", 0.3618, 0, 0.4581], ["Ni", "4i", 0.3989, 0, 0.9243], ["Ni", "4i", 0.4572, 0, 0.7716], ["Ge", "4i", 0.2577, 0, 0.6068]], "relaxed_in": "r²SCAN", "starting_structure": "a calculated one from the Alexandria database"}, "ground_state": {"method": "r²SCAN", "program": "our DFT code", "energy_above_hull_meV_per_atom": 73, "magnetic_order": "none"}, "notes_on_the_results": {"notes": ["By Löwdin's projections, Ge's p orbital along the axis of Vzz holds 1.06 electrons, and the two across it 1.14 each on average. These counts move charge from anions to cations, so they compare only between sites with like neighbours, and to about 0.03 electron. In our tests an imbalance of under 0.2 electron followed the gradient poorly.", "The gradient at Ni1, Ni2 and Ni3 is less sure than the known error says. In our repeats of gradients over 0.3 × 10²¹ V/m² that passed our other checks, our DFT code's and VASP's sizes differed by over a quarter at 17 of 48 sites of Ni and 12 of 44 of Ir, against 4% of all others.", "At Y1, Y2, Y3, Ni1, Ni2 and Ni3, a coarser mesh of k-points may change the gradient by up to a quarter, or by 0.04 × 10²¹ V/m² where it is small.", "Where the asymmetry is near 1, Vzz's sign and axis say little."]}, "run_times": {"this_property": ["Our DFT code, r²SCAN single point with electric field gradients, 2 runs (14 atoms): 39 s (400 k-points) and 53 s (800 k-points) on 16 vCPUs.", "Our DFT code, r²SCAN single point (14 atoms, 400 k-points): 42 s on 16 vCPUs (AMD EPYC).", "Together these used 36 vCPU-minutes."]}}